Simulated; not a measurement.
{"fragment": "Cl", "formula": "Cl", "covered_by": "Cl*, 16 in the cell, or 11.4 a nm²", "face": "Al₃Ti(110)", "about": "Part of a network of reactions for the thermal atomic layer deposition of Al3Ti on itself. The slab was cut from the crystal at rev-vdW-DF2's lattice (a = 3.833, c = 8.610 Å), and is 8.1 Å thick, with its lowest 57% of atoms held and Al outermost. In rev-vdW-DF2 it had the lowest surface energy of 23 endings of 9 low-index faces that aren't polar, each in its smallest cell, at chemical potentials midway between those of the film's equilibria with its two neighbouring solids. In rev-vdW-DF2's tests of this slab with Cl, CO and an adatom, a finer k-mesh than the energies' moved an energy of adsorption by up to 0.03 eV (1.9%), a wider cell (where the site was the same) by 0.007 eV (0.5%), and more held layers by 0.07 eV (4.5%), where the percentages are of those energies' mean size.", "method": "Plane-wave PAW DFT in our DFT code. rev-vdW-DF2 made the structures and vibrations, from starts that learned potentials proposed, and r²SCAN+rVV10, optB88-vdW and RPBE are single points on those structures. optB88-vdW is close kin to rev-vdW-DF2, so their agreement shows little. RPBE has no dispersion, so it binds large fragments too weakly, to the slab and to each other. A star marks what is adsorbed. Energies are electronic, with no zero-point energy unless they say so. PET-MAD ran with D3 dispersion. The slab is Al66Ti18, with its lowest 48 atoms held, in a cell of 1.40 nm² by 25 Å, with a dipole correction. Its k-mesh is 2×2 shifted for structures and 3×3 shifted for energies, which are extrapolated from a Gaussian smearing of 0.2 eV. Each energy had a search for lower electronic states. rev-vdW-DF2's also tested for a magnet, and the other methods have spin only where it found one. In a bond or a structure the slab's atoms are marked (s) and the layer's (l), and z is from the slab's highest atom under the layer alone. Atoms count as bonded within 1.22 times the sum of their covalent radii plus 0.1 Å, and hollows of different stacking aren't told apart. Wavenumbers are with the slab held still, so by the reduced mass the stretch of a bond to one of its atoms is too low, by up to about half where that atom is much the lighter. The layer is held still too, so the stretch of a heavy atom's bond to one of its light atoms can be several times too low. The layer's copies are spectators, and whatever the equation names is added to them. Every structure has that same count, which stay whole on the slab but are arranged anew, and its energy is taken against the layer alone, as its own search arranged it, which needn't be the lowest way. What is added can squeeze the spectators into the rest of a small cell, which can cost more than on a wide face at this coverage. Only a metal atom that is added, bare or in a complex, may bond to spectators, and not if one of its ligands is their like. Any other bond to one counts as another species, and so as another step. Whether such a layer would form, or last at a process's temperature, isn't tested here.", "the_layer_alone_in_rev-vdW-DF2": {"copies_by_their_bonds": {"Cl to 2 Al": 8, "Cl to 1 Al": 3, "Cl to 2 Al and 1 Ti": 3, "Cl to 3 Al and 1 Ti": 2}, "it_rebuilds_the_face": "It moves atoms of the slab by up to about 1.7 Å."}, "known_errors": ["Against 9 binding energies of H, O and small molecules on Ru, Rh and Ir, derived from measurements, the mean absolute error was 0.33 eV (29% of the mean size) in rev-vdW-DF2, 0.49 (43%) in r²SCAN+rVV10, 0.33 (29%) in optB88-vdW and 0.29 (25%) in RPBE. In rev-vdW-DF2, all of them were too strong. RPBE's error is mostly that of NH₃ and two alkanes, which it binds too weakly or not at all. In rev-vdW-DF2, 7 differences between them of over 0.2 eV (0.61 on average) were 25% off, and 100% had the right sign. So rev-vdW-DF2 missed our pass mark (0.2 eV and 25%, with differences under 50% off and 85% right in sign). Trends between faces are barely tested. No measured case had a halogen, a precursor or a large ligand, or was on Mo or a compound.", "That check is of clean faces. Among spectators only two values were checked, water's binding among O on Ru and CO's barrier to burning among O on Rh (with 0.44 of a layer, against the measured 0.5), and the mean absolute error was 0.18 eV (20% of the mean size) in rev-vdW-DF2, 0.33 (37%) in r²SCAN+rVV10, 0.18 (21%) in optB88-vdW and 0.27 (30%) in RPBE. These are too few for a pass.", "A lower arrangement may exist. A fragment that is no step's reactant has seldom had such a start.", "Of 161 random states and tops on covered faces, a search twice as long from another seed found one lower by over 0.1 eV for 29 (18%), by 1.12 eV at most, and only a higher one for 25. It found one for 1 of the 2 that had none.", "In 14 random cases with no spin in the narrower cells, VASP's r²SCAN+rVV10 gave the saddles' heights over their two ends within 0.008 eV of this program's on average (1.0% of their mean size), and 0.04 eV at worst."], "search": "The learned potential PET-MAD relaxed 118 starts, and then 64 changes to the lowest. Some were set aside, as one of the slab's atoms left its site (80 starts). Another learned potential relaxed the lowest again. DFT relaxed 4 of the proposed structures. The given state is from one that was taken from the path of a step.", "reaction": "Cl(g) → Cl*", "its_energy_eV": {"covered": {"rev-vdW-DF2": -2.99, "r²SCAN+rVV10": -3.03, "optB88-vdW": -2.98, "RPBE": -2.21, "range": "0.82 eV, 29% of their mean size (0.05 eV without RPBE)", "signs": "agree"}, "clean": {"rev-vdW-DF2": -3.7, "r²SCAN+rVV10": -3.74, "optB88-vdW": -3.7, "RPBE": -3.33}}, "rise_from_the_clean_face_eV": {"rev-vdW-DF2": 0.71, "r²SCAN+rVV10": 0.71, "optB88-vdW": 0.71, "RPBE": 1.12, "range": "0.41 eV, 50% of their mean size (0.00 eV without RPBE)", "signs": "agree"}, "in_rev-vdW-DF2": {"bonded": "Cl to 2 Al", "bonded_on_the_clean_face": "Cl to 2 Al", "bonds_to_the_slab_Å": {"Cl1–Al(s)": [2.38, 2.38]}, "bader_charge_e": -0.82, "work_function_eV": {"the_layer_alone": 5.19, "with_it": 5.29}, "wavenumbers_cm-1": "146 199 230", "to_the_nearest_spectators_Å": ["Cl1–Cl(l) 3.04", "Cl1–Cl(l) 3.08", "Cl1–Cl(l) 3.28"], "structure_Å": "Cl1 0.00 0.00 0.73; Al(s) -1.13 1.97 0.01; Al(s) 1.27 1.19 -0.90; Cl(l) 2.49 1.71 1.03; Cl(l) -2.93 0.33 -0.14; Cl(l) -1.59 2.57 2.01"}, "notes_on_the_results": {"doubts": ["Cl*, with the layer, moves an atom of the slab by about 2.17 Å, so it doesn't simply lie on the face as that was cut.", "In rev-vdW-DF2 1 of 4 starts of Cl* didn't stay as they were. The lowest of those moved an atom of the surface by 2.4 Å, 0.10 eV above the given state."]}, "run_times": ["a search for a fragment's layers with the learned potential PET-MAD (108 atoms): 3,457 s on 16 vCPUs (AMD EPYC).", "anneals by molecular dynamics, and relaxations with a learned potential, and not DFT, 2 runs (100 to 101 atoms): 93 to 102 s each on one shared H100.", "relaxations with a learned potential, and not DFT, 3 runs (100 to 101 atoms): 1 to 4 s each on one shared H100.", "rev-vdW-DF2 relaxation of a slab in our DFT code, 15 runs (100 to 101 atoms): 60 to 583 s each on 16 vCPUs (AMD EPYC, Intel Xeon).", "rev-vdW-DF2 single point on a slab in our DFT code, with a search for lower electronic states, 5 runs (100 to 101 atoms): 41 to 504 s each on 16 vCPUs (AMD EPYC, Intel Xeon).", "a search for a fragment's poses with the learned potential PET-MAD (85 atoms): 44 s on 16 vCPUs (AMD EPYC).", "a search for a fragment's poses among spectators with the learned potential PET-MAD (101 atoms): 1,346 s on 16 vCPUs (Intel Xeon).", "r²SCAN+rVV10 single point on a slab in our DFT code, with a search for lower electronic states, 3 runs (100 to 101 atoms): 136 to 283 s each on 16 vCPUs (AMD EPYC, Intel Xeon).", "optB88-vdW single point on a slab in our DFT code, with a search for lower electronic states, 3 runs (100 to 101 atoms): 53 to 67 s each on 16 vCPUs (AMD EPYC, Intel Xeon).", "RPBE single point on a slab in our DFT code, with a search for lower electronic states, 3 runs (100 to 101 atoms): 30 to 108 s each on 16 vCPUs (AMD EPYC, Intel Xeon).", "rev-vdW-DF2 force constants of an adsorbate by finite differences in our DFT code (101 atoms): 169 s on 16 vCPUs (Intel Xeon)."]}